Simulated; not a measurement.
{"formula": "GdCuO3", "space_group": "R-3c", "property": "relaxed structure and formation energy", "method": {"name": "r²SCAN", "program": "dft", "known_error": "On oxides and halides in our tests, it missed measured formation enthalpies by 0.07 eV per atom and volumes by 1% on average. Its competing phases and elements may have used any of our builds. Put on one zero, their energies agreed within 0.13 meV per atom in nine of ten, but about one magnetic run in fifty ended in another state."}, "notes": ["A learned potential took the relaxation's first steps, and DFT finished it. No distortion of lower symmetry was looked for, except any that an order of spins or orbitals brings, so the crystal may be unstable against one.", "The hull is built from a list of measured and predicted phases of these elements, in the same method. Most of those were relaxed by a learned potential and then loosely by DFT, which in a few left the potential's cell as it was.", "In our tests the cohesive energies of 22 transition metals missed by 0.4 eV per atom on average, and a compound carries its elements' errors in proportion.", "The formation energy is relative to ferromagnetic hcp Gd, fcc Cu and O₂ molecules.", "r²SCAN can choose the wrong magnetic order, or give one to a crystal that really has none."], "caution": "Some of these results are doubtful; see the notes after them.", "values": {"formation_energy_eV_per_atom": -2.198, "energy_above_hull_meV_per_atom": 44, "cohesive_energy_eV_per_atom": 5.49, "band_gap_eV": 0.68, "gap_is_direct": false, "least_direct_gap_eV": 0.89, "density_g_per_cm3": 8.24, "volume_Å3_per_atom": 10.84, "magnetic_order": "antiferromagnetic", "kind_of_order_is_decided_in_this_method": true, "net_moment_μB_per_formula_unit": 0.0, "dimensions_of_bonding": 3, "is_polar": false, "nearest_neighbours_Å": {"Cu–O": 1.94, "Gd–O": 2.28}, "neighbours": {"Gd": "9 O (3 at 2.28 and 6 at 2.67 Å) [3 more O at 3.16 Å]", "Cu": "6 O at 1.94 Å [CuO₆ octahedron, angles 87 to 93°]", "O": "2 Cu at 1.94 Å (154° apart) and 3 Gd (1 at 2.28 and 2 at 2.67 Å)"}, "shortest_distances_of_other_pairs_Å": {"Gd–Cu": 3.17, "Gd–Gd": 3.79, "Cu–Cu": 3.79}, "lowest_mixture_of_other_formulas": [{"formula": "GdCu2O4", "space_group": "C2/c", "share_of_atoms": 0.7, "formation_energy_eV_per_atom": -1.864, "structure_is_from": "the Materials Project"}, {"formula": "GdO2", "space_group": "C2/m", "share_of_atoms": 0.3, "formation_energy_eV_per_atom": -3.124, "structure_is_by_analogy": true}], "energy_above_that_mixture_meV_per_atom": 44}, "structure": {"cell": {"a": 5.44, "c": 12.682}, "sites": [["Gd", "6a", 0, 0, 0.25], ["Cu", "6b", 0, 0, 0], ["O", "18e", 0.4195, 0, 0.25]], "relaxed_in": "r²SCAN", "before_relaxation": {"source": "a calculated one from the Alexandria database", "space_group": "R-3c", "cell": {"a": 5.515, "c": 12.726}, "sites": [["Gd", "6a", 0, 0, 0.25], ["Cu", "6b", 0, 0, 0], ["O", "18e", 0.4159, 0, 0.25]]}}, "notes_on_the_results": {"notes": ["Through its 9 O, Gd shares faces with 2 Cu, edges with 6 Gd and 6 Cu, and corners with 6 Gd. Through its 6 O, Cu shares faces with 2 Gd, edges with 6 Gd, and corners with 6 Cu (Cu–O–Cu 154°).", "Another structure of this formula, one built by analogy in space group Pnma, lies 16 meV per atom below the crystal. That structure has a formation energy of −2.214 eV per atom and 11.6 Å³ per atom, and is listed with 20 atoms in its primitive cell. On its own mesh of k-points, that structure's gap is 0.4 eV in r²SCAN (a full calculation may find another magnetic order, and a gap that differs by about 1 eV).", "The relaxed crystal is itself among the listed phases, one built by analogy.", "The band gap is indirect, from the zone-boundary point k = (0.5, 0, 0.5) to a point near k = (0, 0.34, 0.84). The least direct gap lies at the zone-boundary point k = (0.5, 0, 0.5). Here k is in the reciprocal axes of the conventional cell.", "Without a U, the gap in r²SCAN of a compound with moments on an open d shell can be several times too narrow."]}, "run_times": {"relaxation_and_ground_state": ["The learned potential PET-OMat, first guess at the structure, which DFT may not use (10 atoms): 9 s on 4 vCPUs (Intel Xeon).", "r²SCAN single point, 12 runs (10 atoms, spin-polarised): from 7 s (108 k-points) to 26 s (7×7×7 k-mesh) on 4 vCPUs (AMD EPYC), summing to 3.0 min.", "r²SCAN single point, 7 runs (spin-polarised): from 8 s (10 atoms, 1,024 k-points) to 23 s (20 atoms, 160 k-points, light settings) on 16 vCPUs (AMD EPYC), summing to 98 s.", "r²SCAN relaxation, 4 runs (10 atoms, spin-polarised): from 8 s (7×7×7 k-mesh, 5 steps) to 13 s (243 k-points, 5 steps) on 16 vCPUs (AMD EPYC), summing to 45 s.", "r²SCAN single point (10 atoms, 108 k-points, spin-polarised): 11 s on 4 vCPUs (AMD EPYC).", "r²SCAN relaxation (10 atoms, 7×7×7 k-mesh, spin-polarised, 6 steps): 13 s on 16 vCPUs (AMD EPYC).", "r²SCAN single point with band energies, 3 runs (10 atoms, 7×7×7 k-mesh, spin-polarised): from 12 s (bands at 26 k-points) to 20 s (bands at 174 k-points) on 16 vCPUs (AMD EPYC), summing to 44 s.", "Together these used 67 vCPU-minutes."]}}